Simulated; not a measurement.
{"formula": "Cs2PaI8", "space_group": "C2/m", "property": "relaxed structure and formation energy", "method": {"name": "r²SCAN+rVV10", "program": "dft", "known_error": "On compounds of Pa to Cm in our tests, with or without rVV10, it missed over 50 measured formation enthalpies by 0.07 to 0.08 eV per atom and 147 volumes by 2.2% on average. Its competing phases and elements may have used any of our builds. Put on one zero, their energies agreed within 0.13 meV per atom in nine of ten, but about one magnetic run in fifty ended in another state."}, "notes": ["The values with spin–orbit coupling rest on a further run, with no atom moved and the spins started along c. All the others leave it out. With Pa to Cm we haven't tested the coupling's effect on the formation energy against measurement, and it can differ much between functionals and between programs.", "The hull is built from a list of measured and predicted phases of these elements, in the same method. Most of those were relaxed by a learned potential and then loosely by DFT, which in a few left the potential's cell as it was.", "In our tests the cohesive energies of Th to Cm missed by up to 1 eV per atom.", "The states at the Fermi level are averaged over about 0.1 eV.", "A label such as I1 counts that element's sites, in the structure's order.", "The formation energy is relative to bcc Cs, tetragonal Pa and solid I₂.", "Our list of phases has no other structure of this formula, so none was compared.", "Few compounds of Pa have been made, so a missing competing phase is likelier than usual.", "Protactinium has no stable isotope, so this crystal is radioactive.", "Without a U, r²SCAN+rVV10 can turn an insulating oxide or halide with moments into a metal.", "r²SCAN+rVV10 can give a metal moments that are too large, or that the real one lacks, and can choose the wrong order."], "caution": "Some of these results are doubtful; see the notes after them.", "structure": {"cell": {"a": 16.093, "b": 11.704, "c": 6.638, "beta": 105.71}, "sites": [["Cs", "4i", 0.2904, 0, 0.9353], ["Pa", "2a", 0, 0, 0], ["I", "4i", 0.1597, 0, 0.3523], ["I", "4i", 0.4877, 0, 0.7361], ["I", "8j", 0.0798, 0.1793, 0.8045]], "relaxed_in": "r²SCAN+rVV10", "before_relaxation": {"source": "a calculated one from the Alexandria database", "space_group": "C2/m", "cell": {"a": 16.211, "b": 13.049, "c": 6.869, "beta": 103.2}, "sites": [["Cs", "4i", 0.2909, 0, 0.8935], ["Pa", "2a", 0, 0, 0], ["I", "4i", 0.158, 0, 0.3217], ["I", "4i", 0.4991, 0, 0.7438], ["I", "8j", 0.075, 0.1615, 0.796]]}}, "values": {"formation_energy_eV_per_atom": -1.153, "energy_above_hull_meV_per_atom": 103, "cohesive_energy_eV_per_atom": 2.98, "band_gap_eV": 0.0, "states_at_fermi_level_per_eV_per_atom": 0.2, "unenhanced_sommerfeld_coefficient_mJ_per_K2_per_mol_of_atoms": 0.47, "density_g_per_cm3": 4.17, "volume_Å3_per_atom": 54.71, "magnetic_order": "ferromagnetic", "kind_of_order_is_decided_in_this_method": false, "net_moment_μB_per_formula_unit": 0.08, "formation_energy_with_spin_orbit_eV_per_atom": -1.157, "band_gap_with_spin_orbit_eV": 0.0, "states_at_fermi_level_with_spin_orbit_per_eV_per_atom": 0.17, "dimensions_of_bonding": 3, "is_polar": false, "nearest_neighbours_Å": {"Pa–I": 2.94, "I–I": 3.26, "Cs–I": 3.65}, "neighbours": {"Cs": "8 I (6 at 3.65 to 3.90 and 2 at 4.41 Å)", "Pa": "6 I (4 at 2.94 and 2 at 2.97 Å) [PaI₆ octahedron]", "I1": "1 Pa at 2.97 Å and 2 Cs at 3.87 and 3.90 Å", "I2": "2 I at 3.26 and 3.42 Å and 2 Cs at 3.65 and 3.76 Å", "I3": "1 Pa at 2.94 Å and 2 Cs at 3.88 and 4.41 Å"}, "lowest_mixture_of_other_formulas": [{"formula": "CsPaI6", "space_group": "R-3m", "share_of_atoms": 0.485, "formation_energy_eV_per_atom": -1.263, "structure_is_from": "Alexandria"}, {"formula": "Cs2PaI6", "space_group": "Fm-3m", "share_of_atoms": 0.273, "formation_energy_eV_per_atom": -1.514, "structure_is_from": "OQMD"}, {"formula": "CsI3", "space_group": "Pnma", "share_of_atoms": 0.242, "formation_energy_eV_per_atom": -0.954, "structure_is_from": "the Materials Project"}], "energy_above_that_mixture_meV_per_atom": 103}, "notes_on_the_results": {"notes": ["DFT reaches this structure both by itself and after a learned potential has taken the relaxation's first steps. No distortion of lower symmetry was looked for, except any that an order of spins or orbitals brings, so the crystal may be unstable against one.", "The crystal's strongest bonds, judged by their lengths, formed layers before its relaxation, and now form a three-dimensional network. A bond that joins them, Cs–I, has shortened from 5.16 to 4.41 Å.", "The magnetic order is undecided, since no order with opposed spins was tried."]}, "run_times": {"relaxation_and_ground_state": ["The learned potential PET-MAD, first guess at the structure, which DFT may not use (11 atoms): 12 s on 4 vCPUs (AMD EPYC).", "r²SCAN+rVV10 single point, 3 runs (11 atoms): from 31 s (36 k-points, light settings) to 87 s (18 k-points, spin-polarised) on 4 vCPUs (Intel Xeon), summing to 2.8 min.", "r²SCAN+rVV10 single point, 2 runs (11 atoms, 36 k-points, spin-polarised, light settings): 6 to 19 s each on 16 vCPUs.", "r²SCAN+rVV10 relaxation, 5 runs (11 atoms): from 10 s (30 k-points, 7 steps) to 3.8 min (75 k-points, spin-polarised, 12 steps) on 16 vCPUs, summing to 5.8 min.", "r²SCAN+rVV10 single point with band energies (11 atoms, 144 k-points, bands at 110 k-points, spin-polarised): 32 s on 16 vCPUs (AMD EPYC).", "r²SCAN+rVV10 single point with density of states (11 atoms, 36 k-points, 288-point k-mesh for the density of states, spin-polarised): 31 s on 16 vCPUs (Intel Xeon).", "r²SCAN+rVV10+SOC single point with density of states (11 atoms, 36 k-points, 288-point k-mesh for the density of states): 3.8 min on 16 vCPUs (Intel Xeon).", "Together these used 3.2 vCPU-hours."]}}